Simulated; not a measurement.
{"step": "CH3OH* → CH3* + OH*", "covered_by": "CH2CHCH2*, 3 in the cell, or 2.7 a nm²", "face": "Mo(321)", "about": "Part of a network of reactions for the thermal atomic layer deposition of Mo on itself. The slab was cut from the crystal at rev-vdW-DF2's lattice (a = 3.149 Å), and is 8.2 Å thick, with its lowest 45% of atoms held. It has narrow (110) terraces, between close-packed steps. In rev-vdW-DF2's tests of this slab with Cl, CO and an adatom, a finer k-mesh than the energies' moved an energy of adsorption by up to 0.02 eV (0.9%), a wider cell (where the site was the same) by 0.010 eV (0.5%), and more held layers by 0.007 eV (0.4%), where the percentages are of those energies' mean size.", "method": "Plane-wave PAW DFT in our DFT code. rev-vdW-DF2 made the structures and vibrations, from starts that learned potentials proposed, and r²SCAN+rVV10, optB88-vdW and RPBE are single points on those structures. optB88-vdW is close kin to rev-vdW-DF2, so their agreement shows little. RPBE has no dispersion, so it binds large fragments too weakly, to the slab and to each other. A star marks what is adsorbed. Energies are electronic, with no zero-point energy unless they say so. PET-MAD ran with D3 dispersion. The slab is Mo66, with its lowest 30 atoms held, in a cell of 1.11 nm² by 25 Å, with a dipole correction. Its k-mesh is 2×2 shifted for structures and 3×3 for energies, which are extrapolated from a Gaussian smearing of 0.2 eV. Each energy had a search for lower electronic states. rev-vdW-DF2's also tested for a magnet, and the other methods have spin only where it found one. In a bond or a structure the slab's atoms are marked (s) and the layer's (l), and z is from the slab's highest atom under the layer alone. Atoms count as bonded within 1.22 times the sum of their covalent radii plus 0.1 Å, and hollows of different stacking aren't told apart. Wavenumbers are with the slab held still, so by the reduced mass the stretch of a bond to one of its atoms is too low, by up to about half where that atom is much the lighter. The layer is held still too, so the stretch of a heavy atom's bond to one of its light atoms can be several times too low. The layer's copies are spectators, and whatever the equation names is added to them. Every structure has that same count, which stay whole on the slab but are arranged anew, and its energy is taken against the layer alone, as its own search arranged it, which needn't be the lowest way. What is added can squeeze the spectators into the rest of a small cell, which can cost more than on a wide face at this coverage. Only a metal atom that is added, bare or in a complex, may bond to spectators, and not if one of its ligands is their like. Any other bond to one counts as another species, and so as another step. Whether such a layer would form, or last at a process's temperature, isn't tested here. Each reactant and product is at its lowest found, in a cell of its own with the whole layer.", "the_layer_alone_in_rev-vdW-DF2": {"copies_by_their_bonds": {"C to 1 Mo; C to 2 Mo; C to 3 Mo; H to 1 Mo (×2)": 3}}, "search": "The learned potential PET-MAD began 18 scans and 40 guesses with the bonds half made, tried tops in 112 further arrangements of the spectators, and refined the lowest. DFT tried 3 of its lowest paths, and a lower one may exist. Moves between sites, of the spectators too, are taken to be faster than the step.", "known_errors": ["Against 15 barriers of small molecules on Ru, Rh, Ir and NiAl, derived from measurements (three are those of functionals that match molecular beams, one of them RPBE), the mean absolute error was 0.41 eV (46% of the mean size) in rev-vdW-DF2, 0.50 (55%) in r²SCAN+rVV10, 0.35 (39%) in optB88-vdW and 0.16 (18%) in RPBE. On average rev-vdW-DF2 put the 7 from the gas 0.56 eV (77%) too low, the 5 splittings on the surface 0.29 eV (31%) too low and the 3 recombinations 0.28 eV (22%) too high. In rev-vdW-DF2, 29 differences between them of over 0.2 eV (0.87 on average) were 58% off, and 86% had the right sign. So rev-vdW-DF2 missed our pass mark (0.2 eV and 25%, with differences under 50% off and 85% right in sign). RPBE met it. Trends between faces are barely tested. No measured case had a halogen, a precursor or a large ligand, or was on Mo or a silicide.", "That check is of clean faces. Among spectators only two values were checked, water's binding among O on Ru and CO's barrier to burning among O on Rh (with 0.44 of a layer, against the measured 0.5), and the mean absolute error was 0.18 eV (20% of the mean size) in rev-vdW-DF2, 0.33 (37%) in r²SCAN+rVV10, 0.18 (21%) in optB88-vdW and 0.27 (30%) in RPBE. These are too few for a pass.", "A lower arrangement may exist. A fragment that is no step's reactant has seldom had such a start.", "Of 161 random states and tops on covered faces, a search twice as long from another seed found one lower by over 0.1 eV for 29 (18%), by 1.12 eV at most, and only a higher one for 25. It found one for 1 of the 2 that had none.", "In 14 random cases with no spin in the narrower cells, VASP's r²SCAN+rVV10 gave the saddles' heights over their two ends within 0.008 eV of this program's on average (1.0% of their mean size), and 0.04 eV at worst."], "outcome": "The top is a saddle that was converged on DFT's forces, with a negative curvature along its mode. DFT relaxations from its two sides gave the structures before and after it. Those could stop at 0.05 eV/Å, so either may be a shelf and no true minimum.", "top_above_the_reactants_eV": {"covered": {"rev-vdW-DF2": 0.79, "r²SCAN+rVV10": 0.73, "optB88-vdW": 0.78, "RPBE": 0.78, "range": "0.06 eV, 8% of their mean size (0.06 eV without RPBE)"}, "clean": {"rev-vdW-DF2": 0.79, "r²SCAN+rVV10": 0.77, "optB88-vdW": 0.72, "RPBE": 0.74}}, "top_above_the_free_molecule_eV": {"covered": {"rev-vdW-DF2": 0.05, "r²SCAN+rVV10": -0.15, "optB88-vdW": 0.01, "RPBE": 0.89, "range": "1.04 eV, 378% of their mean size (0.20 eV without RPBE)", "signs": "differ"}, "clean": {"rev-vdW-DF2": -0.25, "r²SCAN+rVV10": -0.43, "optB88-vdW": -0.32, "RPBE": 0.29}}, "top_above_the_products_eV": {"covered": {"rev-vdW-DF2": 2.84, "r²SCAN+rVV10": 2.91, "optB88-vdW": 2.72, "RPBE": 2.27, "range": "0.64 eV, 24% of their mean size (0.19 eV without RPBE)"}, "clean": {"rev-vdW-DF2": 3.09, "r²SCAN+rVV10": 3.31, "optB88-vdW": 3.03, "RPBE": 3.0}}, "reaction_energy_eV": {"covered": {"rev-vdW-DF2": -2.05, "r²SCAN+rVV10": -2.18, "optB88-vdW": -1.94, "RPBE": -1.48, "range": "0.70 eV, 37% of their mean size (0.24 eV without RPBE)", "signs": "agree"}, "clean": {"rev-vdW-DF2": -2.3, "r²SCAN+rVV10": -2.55, "optB88-vdW": -2.31, "RPBE": -2.26}}, "rise_of_the_top_from_the_clean_face_eV": {"rev-vdW-DF2": 0.3, "r²SCAN+rVV10": 0.28, "optB88-vdW": 0.33, "RPBE": 0.6, "range": "0.32 eV, 85% of their mean size (0.05 eV without RPBE)", "signs": "agree"}, "rates": {"about": "By transition-state theory, at kT/h over the highest in free energy of the top and the two sides, with no tunnelling, diffusion or count of equivalent paths. Where two fragments meet, a constant is per site, and is to be multiplied by both coverages. The adsorbate's atoms vibrate harmonically on a rigid slab, with imaginary modes and those under 50 cm⁻¹ raised to that, which understates the entropy of what is loosely bound. They leave out the layer's own vibrations and the entropy of its arrangements.", "°C": [200, 300, 400], "forward": {"rev-vdW-DF2_zero_point_change_to_the_top_eV": -0.14, "rev-vdW-DF2_prefactor_over_the_top_at_300_°C_per_s": "1.9e+14", "log10_rate_constant_per_s": {"rev-vdW-DF2": [7.2, 8.6, 9.6], "r²SCAN+rVV10": [7.8, 9.1, 10.0], "optB88-vdW": [7.3, 8.6, 9.6], "RPBE": [7.3, 8.6, 9.6], "range": [0.6, 0.5, 0.4], "range_without_RPBE": [0.6, 0.5, 0.4]}}, "backward": {"rev-vdW-DF2_zero_point_change_to_the_top_eV": -0.01, "rev-vdW-DF2_prefactor_over_the_top_at_300_°C_per_s": "1.6e+14", "log10_rate_constant_per_s": {"rev-vdW-DF2": [-16.0, -10.7, -6.9], "r²SCAN+rVV10": [-16.7, -11.3, -7.4], "optB88-vdW": [-14.7, -9.6, -6.0], "RPBE": [-9.9, -5.6, -2.6], "range": [6.8, 5.7, 4.8], "range_without_RPBE": [2.0, 1.7, 1.4]}}, "from_the_gas": {"about": "Of an ideal gas that is trapped at every collision, and then either leaves or takes this step, on 15 sites a nm². It assumes a free way to where the path begins, which may be a ready hole in the layer, so the real chance may be orders of magnitude lower.", "collisions_per_site_and_s_at_10_Pa": [14000.0, 13000.0, 12000.0], "log10_chance_per_collision_if_the_way_in_is_free": {"rev-vdW-DF2": [-2.2, -2.1, -2.0], "r²SCAN+rVV10": [-0.4, -0.6, -0.7], "optB88-vdW": [-1.8, -1.8, -1.7], "RPBE": [-11.2, -9.6, -8.3], "range": [10.8, 9.0, 7.6], "range_without_RPBE": [1.8, 1.5, 1.3]}}}, "in_rev-vdW-DF2": {"apart": {"CH3OH*": "O to 2 Mo", "CH3*": "C to 2 Mo", "OH*": "O to 2 Mo"}, "along_the_path": {"before": {"eV_against_the_top_on_the_structures_mesh": -0.75, "parting_C1–O5_Å": 1.45, "bonded": "O to 1 Mo"}, "top": {"eV_against_the_top_on_the_structures_mesh": 0.0, "parting_C1–O5_Å": 2.12, "bonded": "O to 2 Mo"}, "after": {"eV_against_the_top_on_the_structures_mesh": -2.86, "parting_C1–O5_Å": 2.89, "bonded": "C to 2 Mo; O to 2 Mo"}}, "at_the_top": {"bonds_to_the_slab_Å": {"O5–Mo(s)": [2.16, 2.21]}, "own_bonds_Å": {"C1–H2": 1.09, "C1–H3": 1.09, "C1–H4": 1.09, "O5–H6": 0.98}, "bader_charge_e": -0.49, "bader_charges_e": {"C1": -0.01, "H2": 0.03, "H3": 0.02, "H4": 0.03, "O5": -1.11, "H6": 0.55}, "work_function_eV": {"the_layer_alone": 3.6, "with_it": 3.59}, "moment_of_the_cell_μB": 0.65, "wavenumbers_cm-1": "221i 52i 46 68 166 253 322 532 549 641 714 839 1363 1369 3027 3190 3201 3517", "to_the_nearest_spectators_Å": ["H2–H(l) 2.40", "H6–H(l) 2.97", "H6–H(l) 3.06"], "structure_Å": "C1 0.00 0.00 3.59; H2 -0.07 -1.08 3.48; H3 0.97 0.41 3.86; H4 -0.89 0.55 3.90; O5 -0.04 0.50 1.54; H6 0.63 1.22 1.59; Mo(s) 0.56 -0.82 -0.07; Mo(s) -1.49 1.06 -0.04; H(l) -1.97 -1.34 2.03; H(l) 0.81 4.17 1.32; H(l) 3.62 1.76 1.20"}}, "notes": ["The top's structure and vibrations were found without spin. Its single point has spin, which lowers it by 0.08 eV in rev-vdW-DF2.", "In RPBE the reactant lies above the free molecule at this structure, so barriers and rates from that state mean little there."], "doubts": ["The barrier to getting through the layer from the gas has no estimate here, and may be what limits this step.", "Some of these results are doubtful; see the notes after them."], "notes_on_the_results": {"doubts": ["The top has a force of 0.64 eV/Å in the run that gave its energy."]}, "run_times": ["a search for a fragment's layers with the learned potential PET-MAD (162 atoms): 6,556 s on 16 vCPUs (AMD EPYC).", "anneals by molecular dynamics, and relaxations with a learned potential, and not DFT (90 atoms): 117 s on one shared H100.", "relaxations with a learned potential, and not DFT (90 atoms): 1 s on one shared H100.", "rev-vdW-DF2 relaxation of a slab in our DFT code, 4 runs (90 atoms): 252 to 466 s each on 16 vCPUs (Intel Xeon).", "rev-vdW-DF2 single point on a slab in our DFT code, with a search for lower electronic states, 4 runs (90 to 96 atoms): 73 to 979 s each on 16 vCPUs (AMD EPYC, Intel Xeon).", "a search for a fragment's poses with the learned potential PET-MAD (72 atoms): 202 s on 16 vCPUs (Intel Xeon).", "a search for a step's saddles with the learned potential PET-MAD, 2 runs (72 to 96 atoms): 1,015 to 1,833 s each on 16 vCPUs (AMD EPYC).", "a search for a fragment's poses among spectators with the learned potential PET-MAD (96 atoms): 334 s on 16 vCPUs (Intel Xeon).", "rev-vdW-DF2 search for a saddle and its ends in our DFT code, with the learned potential PET-MAD choosing the steps, 2 runs (96 atoms): 1,262 to 6,811 s each on 16 vCPUs (AMD EPYC, Intel Xeon).", "r²SCAN+rVV10 single point on a slab in our DFT code, with a search for lower electronic states, 2 runs (90 to 96 atoms): 221 to 4,708 s each on 16 vCPUs (Intel Xeon).", "optB88-vdW single point on a slab in our DFT code, with a search for lower electronic states, 2 runs (90 to 96 atoms): 55 to 311 s each on 16 vCPUs (AMD EPYC).", "RPBE single point on a slab in our DFT code, with a search for lower electronic states, 2 runs (90 to 96 atoms): 47 to 330 s each on 16 vCPUs (AMD EPYC, Intel Xeon).", "rev-vdW-DF2 force constants of an adsorbate by finite differences in our DFT code (96 atoms): 1,015 s on 16 vCPUs (Intel Xeon)."]}